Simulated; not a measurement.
{"formula": "KVO3", "space_group": "Pbcm", "property": "surface energy and band edges", "of": {"face": "(1 2 0)", "termination": "O, with O at 0.08 Å and O at 0.80 Å beneath it as cut"}, "method": {"name": "r²SCAN on a slab, with HSE06 for the band edges that are marked so", "program": "dft", "known_error": "In our tests on ten faces, ionisation energies were on average 0.4 eV off in HSE06 and 0.8 in r²SCAN, and up to 1.1 and 1.7 too low (MgO), and seven faces' affinities 0.3 and 0.4 eV off on average, and up to 0.9 and 1.2; the surface energy is untested."}, "notes": ["The band edges are the crystal's own, and leave out the face's states in the gap.", "The cut isn't flat, but goes round some atoms.", "The cut breaks 21.4 K–O (2.71 to 3.43 Å) bonds per nm², for the two new faces together.", "The slab is bare and stoichiometric. A learned potential (PET-OMat) chose its cut and starting positions, from which r²SCAN relaxed it, with its middle held. A reconstruction may have been missed.", "The remaining notes are on the crystal's structure and ground state.", "In a chromate or an alkali metal's vanadate, the gap in r²SCAN can be too wide, as four were by 15 to 23% in our tests."], "values": {"surface_energy_J_per_m2": 0.27, "ionisation_energy_eV": 7.73, "electron_affinity_eV": 4.3, "ionisation_energy_hse06_eV": 8.53, "electron_affinity_hse06_eV": 3.87, "gap_at_face_eV": 2.89, "filled_surface_states_above_valence_top_eV": 0.53, "tensile_surface_stress_averaged_over_directions_N_per_m": 0.2, "outer_atoms_move_out_from_slab_middle_A": {"O": -0.16}}, "structure": {"cell": {"a": 5.189, "b": 10.683, "c": 5.653}, "sites": [["K", "4d", 0.0616, 0.1041, 0.25], ["V", "4d", 0.4761, 0.8396, 0.25], ["O", "4c", 0.4126, 0.25, 0], ["O", "4d", 0.1594, 0.851, 0.25], ["O", "4d", 0.3932, 0.4787, 0.25]], "relaxed_in": "r²SCAN", "starting_structure": "a measured one from the Crystallography Open Database", "slab": {"atoms": 100, "thickness_A": 18.6, "surface_cell": {"a": 5.65, "b": 14.89, "gamma": 90.0}}}, "ground_state": {"method": "r²SCAN", "program": "dft", "energy_above_hull_meV_per_atom": 0, "magnetic_order": "none"}, "run_times": {"this_property": ["The learned potential PET-OMat, first guess at the structure, which DFT may not use (20 atoms): 11 s on 4 vCPUs (AMD EPYC).", "The learned potential PET-OMat, screening and relaxations of candidate slabs, 3 runs (at most 128 atoms): from 54 s (1 face) to 11 min (12 faces) on 16 vCPUs, summing to 14 min.", "r²SCAN relaxation in a fixed cell, 8 runs (cell with vacuum): from 10 s (20 atoms, 12 k-points, 5 steps) to 1.7 min (100 atoms, 6 k-points, 6 steps) on 16 vCPUs (Intel Xeon), summing to 5.8 min.", "r²SCAN single point, 6 runs (cell with vacuum): from 12 s (60 atoms, 3 k-points) to 52 s (60 atoms, 8 k-points) on 16 vCPUs, summing to 2.9 min.", "r²SCAN single point, 9 runs: from 10 s (20 atoms, 9 k-points, cell with vacuum) to 46 s (40 atoms, 6 k-points, cell with vacuum) on 4 vCPUs (Intel Xeon), summing to 3.6 min.", "r²SCAN single point with band energies, 4 runs (cell with vacuum): from 40 s (60 atoms, 8 k-points, bands at 18 k-points) to 2.1 min (100 atoms, 8 k-points, bands at 18 k-points) on 16 vCPUs (Intel Xeon), summing to 5.4 min.", "r²SCAN single point with band energies, 2 runs (20 atoms, bands at 1 k-point): 7 s (18 k-points) and 9 s (24 k-points) on 4 vCPUs (Intel Xeon).", "HSE06 single point with band energies (20 atoms, 18 k-points, bands at 2 k-points): 14 s on 16 vCPUs (Intel Xeon).", "HSE06 single point, 4 runs (cell with vacuum): from 24 s (20 atoms, 9 k-points) to 71 s (60 atoms, 3 k-points) on 16 vCPUs (Intel Xeon), summing to 3.7 min.", "Together these used 8.8 vCPU-hours.", "These runs were for 4 cuts of its faces together."]}}